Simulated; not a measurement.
{"formula": "MnPdCu4", "space_group": "C2/m", "property": "plasma frequency and Fermi velocity", "method": {"name": "r²SCAN", "program": "The DFT code and BoltzTraP2 26.3.1", "known_error": "In our tests on 28 metals, its plasma frequencies missed the measured ones by 13% in the median and were mostly too high, most of all in the magnets Fe and FeSn, at 1.7 and 2.6 times the measured."}, "notes": ["BoltzTraP2 interpolated the bands from 5772 irreducible k-points. The sums over the Fermi surface are at 300 K, without spin–orbit coupling. The plasma frequency is Drude's, unscreened. All electrons are taken to have one mean free path λ, which isn't calculated. Correlations that make electrons heavier are left out.", "These are the figures of the magnetic order that is given, and can change much with that order.", "The remaining notes are on the crystal's structure and ground state.", "r²SCAN can give a metal moments that are too large, or that the real one lacks, and can choose the wrong order."], "structure": {"cell": {"a": 8.373, "b": 3.652, "c": 5.239, "beta": 108.84}, "sites": [["Mn", "2a", 0, 0, 0], ["Pd", "2c", 0, 0, 0.5], ["Cu", "4i", 0.3291, 0, 0.1636], ["Cu", "4i", 0.3303, 0, 0.6669]], "relaxed_in": "r²SCAN", "starting_structure": "a calculated one from the Alexandria database"}, "values": {"plasma_frequency_eV": 6.36, "rms_fermi_velocity_1e5_m_per_s": 7.84, "resistivity_times_mean_free_path_1e-16_ohm_m2": 10.2, "lowest_plasma_frequency_eV": 5.74, "highest_plasma_frequency_eV": 7.0, "resistivity_times_mean_free_path_along_best_axis_1e-16_ohm_m2": 8.52, "resistivity_times_mean_free_path_along_worst_axis_1e-16_ohm_m2": 12.4, "spin_polarisation_of_current_percent": 35}, "ground_state": {"method": "r²SCAN", "program": "dft", "energy_above_hull_meV_per_atom": 77, "magnetic_order": "ferromagnetic"}, "notes_on_the_results": {"notes": ["The plasma frequency is 7.00 eV at 4° from a, 6.26 along b and 5.74 at 4° from the normal to the ab plane, with a root mean square of 6.36.", "The resistivity times λ is 8.52 × 10⁻¹⁶ Ω m² at 7° from a, 10.4 along b and 12.4 at 7° from the normal to the ab plane, with a harmonic mean of 10.2.", "The mean plasma frequency is 5.23 eV for the majority spin and 3.62 eV for the minority spin, which add in squares. In these sums the two spins have 0.13 and 0.18 states per eV and atom, with root-mean-square velocities of 9.90 and 5.88 × 10⁵ m/s. With one relaxation time, the current's spin polarisation is 35%, in favour of the majority spin."]}, "run_times": {"this_property": ["r²SCAN single point with band energies, 20 runs (6 atoms, 1,176 k-points, spin-polarised): from 14 s (bands at 577 k-points) to 29 s (bands at 320 k-points) on 16 vCPUs, summing to 7.6 min.", "BoltzTraP2, band interpolation and Boltzmann transport, 3 runs (6 atoms, 8 bands): from 16 s (262 irreducible k-points) to 37 s (2,018 irreducible k-points) on 4 vCPUs (AMD EPYC), summing to 72 s.", "BoltzTraP2, band interpolation and Boltzmann transport (6 atoms, 8 bands, 5,772 irreducible k-points): 90 s on 32 vCPUs (AMD EPYC).", "Together these used 2.9 vCPU-hours."]}}